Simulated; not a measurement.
{"material": "amorphous Al₀.₈Be₀.₂O₁.₄ on GaN", "family": "amorphous insulators on GaN and silicon carbide", "design": {"channel": "GaN", "host": "Al", "guest": "Be", "share": 0.2, "nitrogen": 0}, "what": "one periodic stack of amorphous Al₀.₈Be₀.₂O₁.₄ and GaN(0001), with two interfaces", "formula": "Al44Be11Ga120H18N120O86", "method": "Quenched from the melt with the learned potential PET-MAD, and partly relaxed in r²SCAN with the channel's inner planes held. The barriers use this stack's line-up, HSE06 edges for the channel, and dielectric-dependent PBE0 edges for the vibrating glass. The channel is two mirrored halves, whose backs are capped with hydrogen and face each other across a gap.", "check_against_measurements": {"summary": "Barriers for holes were compared with 18 photoemission values from three groups, mostly of simple oxides on GaN. A change of insulator within one group's values was 0.63 eV off, against 1.03 eV for predicting no change, but among the metal oxides alone it was hardly better than predicting no change. Barriers for electrons failed the same check (1.6 eV off, no better than no change), and oxynitrides, the interface's own dipole and the other properties are unchecked.", "properties": {"barrier for holes": {"bar": "missed, with an error in a change of 0.63 eV, where 0.5 was allowed and predicting no change gives 1.03", "least_change_taken_as_resolved": "0.65 eV"}}, "failed": {"barrier for electrons": "an error in a change of 1.63 eV, against a bar of 0.50 and 1.60 for predicting no change"}}, "known_limit": "Against 12 measured cases on GaN and SiC, ten of this method's conduction edges were within about 0.8 eV, as often high as low. MgO's was about 3 eV too low, and that of an oxide of Al and Ti 1.5 eV too high. So a change in the barrier for electrons between insulators was no better than predicting none.", "caveats": ["By our own rule, a cell is partly crystallised if its cations' strongest Bragg peak is over half a perfect crystal's. Glassy ones have 0.15 to 0.4 of it, and some lie between.", "The hybrid's gaps of these glasses can miss those of real films by about 2 eV either way. Silica's is 9.9 eV against a measured 8.9 (Afanas'ev and Stesmans, 2000), and MgO's barriers on GaN are 2.3 eV for holes and 0.1 for electrons, against a measured 1.2 and 2.8 (Supardan and colleagues, 2019)."], "against_photoemission": "This very pair wasn't compared. In the check's Al₂O₃ on GaN, the insulator's conduction edge over the channel's valence edge is 0.13 eV above the median of 3 series of measurements (whose values span 0.8 eV), and the barrier for holes is within 0.1 eV of the median of 2 series of measurements (whose values span 0.8 eV). This design may miss by another amount.", "quench_ps": 13.8, "partly_crystallised": false, "strongest_bragg_peak_of_the_cations": 0.288, "barriers_ev": {"electrons": 2.294, "holes": 1.883}, "r2scan_gap_at_one_k_point_ev": 2.296, "largest_force_left_ev_angstrom": 0.079, "structure_from_learned_potential": {"lattice_angstrom": [[9.567, 5.524, 0.0], [-9.567, 5.524, 0.0], [0.0, 0.0, 44.988]], "sites_fractional": [["Ga", 0.9968, 0.4907, 0.6256], ["Ga", 0.1721, 0.8287, 0.6248], ["Ga", 0.0264, 0.0079, 0.6226], ["Ga", 0.1792, 0.3349, 0.6224], ["Ga", 0.3349, 0.663, 0.6219], ["Ga", 0.3236, 0.1532, 0.6208], ["Ga", 0.5048, 0.4992, 0.6223], ["Ga", 0.6732, 0.8289, 0.6223], ["Ga", 0.5034, 0.9913, 0.6256], ["Ga", 0.6659, 0.3287, 0.6262], ["Ga", 0.8319, 0.6645, 0.6227], ["Ga", 0.8353, 0.1606, 0.6232], ["N", 0.1628, 0.6576, 0.6097], ["N", 0.3394, 0.9934, 0.6095], ["N", 0.1714, 0.1734, 0.6048], ["N", 0.3394, 0.5011, 0.6077], ["N", 0.5056, 0.83, 0.6089], ["N", 0.4977, 0.3255, 0.6111], ["N", 0.67, 0.6648, 0.6074], ["N", 0.846, 0.9983, 0.6106], ["N", 0.667, 0.1623, 0.6107], ["N", 0.8329, 0.4959, 0.6099], ["N", 0.0052, 0.8308, 0.6108], ["N", 0.0046, 0.329, 0.6111], ["Ga", 0.1654, 0.665, 0.5664], ["Ga", 0.3345, 0.9984, 0.566], ["Ga", 0.1666, 0.1678, 0.5635], ["Ga", 0.334, 0.5002, 0.5652], ["Ga", 0.5006, 0.8332, 0.5658], ["Ga", 0.5002, 0.3324, 0.5666], ["Ga", 0.667, 0.6666, 0.5649], ["Ga", 0.8355, 0.0001, 0.5663], ["Ga", 0.6658, 0.1661, 0.5668], ["Ga", 0.8334, 0.499, 0.5665], ["Ga", 0.0008, 0.8328, 0.5663], ["Ga", 0.0011, 0.3334, 0.5666], ["N", 0.0, 0.5, 0.5517], ["N", 0.1667, 0.8333, 0.5517], ["N", 0.0, 0.0, 0.5517], ["N", 0.1667, 0.3333, 0.5517], ["N", 0.3333, 0.6667, 0.5517], ["N", 0.3333, 0.1667, 0.5517], ["N", 0.5, 0.5, 0.5517], ["N", 0.6667, 0.8333, 0.5517], ["N", 0.5, 0.0, 0.5517], ["N", 0.6667, 0.3333, 0.5517], ["N", 0.8333, 0.6667, 0.5517], ["N", 0.8333, 0.1667, 0.5517], ["Ga", 0.0, 0.5, 0.5082], ["Ga", 0.1667, 0.8333, 0.5082], ["Ga", 0.0, 0.0, 0.5082], ["Ga", 0.1667, 0.3333, 0.5082], ["Ga", 0.3333, 0.6667, 0.5082], ["Ga", 0.3333, 0.1667, 0.5082], ["Ga", 0.5, 0.5, 0.5082], ["Ga", 0.6667, 0.8333, 0.5082], ["Ga", 0.5, 0.0, 0.5082], ["Ga", 0.6667, 0.3333, 0.5082], ["Ga", 0.8333, 0.6667, 0.5082], ["Ga", 0.8333, 0.1667, 0.5082], ["N", 0.1667, 0.6667, 0.494], ["N", 0.3333, 1.0, 0.494], ["N", 0.1667, 0.1667, 0.494], ["N", 0.3333, 0.5, 0.494], ["N", 0.5, 0.8333, 0.494], ["N", 0.5, 0.3333, 0.494], ["N", 0.6667, 0.6667, 0.494], ["N", 0.8333, 1.0, 0.494], ["N", 0.6667, 0.1667, 0.494], ["N", 0.8333, 0.5, 0.494], ["N", 0.0, 0.8333, 0.494], ["N", 1.0, 0.3333, 0.494], ["Ga", 0.1667, 0.6667, 0.4505], ["Ga", 0.3333, 1.0, 0.4505], ["Ga", 0.1667, 0.1667, 0.4505], ["Ga", 0.3333, 0.5, 0.4505], ["Ga", 0.5, 0.8333, 0.4505], ["Ga", 0.5, 0.3333, 0.4505], ["Ga", 0.6667, 0.6667, 0.4505], ["Ga", 0.8333, 1.0, 0.4505], ["Ga", 0.6667, 0.1667, 0.4505], ["Ga", 0.8333, 0.5, 0.4505], ["Ga", 0.0, 0.8333, 0.4505], ["Ga", 1.0, 0.3333, 0.4505], ["N", 0.0, 0.5, 0.4363], ["N", 0.1667, 0.8333, 0.4363], ["N", 0.0, 0.0, 0.4363], ["N", 0.1667, 0.3333, 0.4363], ["N", 0.3333, 0.6667, 0.4363], ["N", 0.3333, 0.1667, 0.4363], ["N", 0.5, 0.5, 0.4363], ["N", 0.6667, 0.8333, 0.4363], ["N", 0.5, 0.0, 0.4363], ["N", 0.6667, 0.3333, 0.4363], ["N", 0.8333, 0.6667, 0.4363], ["N", 0.8333, 0.1667, 0.4363], ["Ga", 0.0, 0.5, 0.3928], ["Ga", 0.1667, 0.8333, 0.3928], ["Ga", 0.0, 0.0, 0.3928], ["Ga", 0.1667, 0.3333, 0.3928], ["Ga", 0.3333, 0.6667, 0.3928], ["Ga", 0.3333, 0.1667, 0.3928], ["Ga", 0.5, 0.5, 0.3928], ["Ga", 0.6667, 0.8333, 0.3928], ["Ga", 0.5, 0.0, 0.3928], ["Ga", 0.6667, 0.3333, 0.3928], ["Ga", 0.8333, 0.6667, 0.3928], ["Ga", 0.8333, 0.1667, 0.3928], ["N", 0.1667, 0.6667, 0.3785], ["N", 0.3333, 1.0, 0.3785], ["N", 0.1667, 0.1667, 0.3785], ["N", 0.3333, 0.5, 0.3785], ["N", 0.5, 0.8333, 0.3785], ["N", 0.5, 0.3333, 0.3785], ["N", 0.6667, 0.6667, 0.3785], ["N", 0.8333, 1.0, 0.3785], ["N", 0.6667, 0.1667, 0.3785], ["N", 0.8333, 0.5, 0.3785], ["N", 0.0, 0.8333, 0.3785], ["N", 1.0, 0.3333, 0.3785], ["H", 0.3333, 1.0, 0.3558], ["H", 0.1667, 0.1667, 0.3558], ["H", 0.3333, 0.5, 0.3558], ["H", 0.5, 0.8333, 0.3558], ["H", 0.6667, 0.6667, 0.3558], ["H", 0.6667, 0.1667, 0.3558], ["H", 0.8333, 0.5, 0.3558], ["H", 0.0, 0.8333, 0.3558], ["H", 1.0, 0.3333, 0.3558], ["Ga", 0.008, 0.5051, 0.9988], ["Ga", 0.1676, 0.8335, 0.9996], ["Ga", 0.0059, 0.0043, 0.0012], ["Ga", 0.1617, 0.332, 0.0015], ["Ga", 0.3342, 0.6657, 0.9996], ["Ga", 0.3392, 0.1733, 0.9995], ["Ga", 0.4989, 0.4989, 0.9988], ["Ga", 0.672, 0.8393, 0.0012], ["Ga", 0.4957, 0.0001, 0.0001], ["Ga", 0.6692, 0.3344, 0.0023], ["Ga", 0.8362, 0.6717, 0.9981], ["Ga", 0.8301, 0.1687, 0.0024], ["N", 0.17, 0.6681, 0.0146], ["N", 0.3324, 0.0039, 0.014], ["N", 0.171, 0.1696, 0.0147], ["N", 0.3325, 0.4972, 0.0139], ["N", 0.5015, 0.8351, 0.0134], ["N", 0.503, 0.3378, 0.0148], ["N", 0.6664, 0.6668, 0.0131], ["N", 0.8394, 0.0062, 0.0153], ["N", 0.6616, 0.1638, 0.0157], ["N", 0.8392, 0.5056, 0.0124], ["N", 0.0012, 0.8345, 0.0142], ["N", 0.9985, 0.3363, 0.0152], ["Ga", 0.167, 0.6666, 0.0576], ["Ga", 0.3331, 0.0006, 0.0574], ["Ga", 0.1675, 0.1669, 0.0579], ["Ga", 0.3337, 0.4997, 0.0575], ["Ga", 0.5, 0.8336, 0.0574], ["Ga", 0.4997, 0.3339, 0.0579], ["Ga", 0.6667, 0.666, 0.0571], ["Ga", 0.8346, 0.001, 0.0583], ["Ga", 0.6655, 0.1657, 0.0585], ["Ga", 0.8352, 0.5017, 0.057], ["Ga", 0.0003, 0.8331, 0.0575], ["Ga", 0.0001, 0.3343, 0.0581], ["N", 0.0, 0.5, 0.072], ["N", 0.1667, 0.8333, 0.072], ["N", 0.0, 0.0, 0.072], ["N", 0.1667, 0.3333, 0.072], ["N", 0.3333, 0.6667, 0.072], ["N", 0.3333, 0.1667, 0.072], ["N", 0.5, 0.5, 0.072], ["N", 0.6667, 0.8333, 0.072], ["N", 0.5, 0.0, 0.072], ["N", 0.6667, 0.3333, 0.072], ["N", 0.8333, 0.6667, 0.072], ["N", 0.8333, 0.1667, 0.072], ["Ga", 0.0, 0.5, 0.1155], ["Ga", 0.1667, 0.8333, 0.1155], ["Ga", 0.0, 0.0, 0.1155], ["Ga", 0.1667, 0.3333, 0.1155], ["Ga", 0.3333, 0.6667, 0.1155], ["Ga", 0.3333, 0.1667, 0.1155], ["Ga", 0.5, 0.5, 0.1155], ["Ga", 0.6667, 0.8333, 0.1155], ["Ga", 0.5, 0.0, 0.1155], ["Ga", 0.6667, 0.3333, 0.1155], ["Ga", 0.8333, 0.6667, 0.1155], ["Ga", 0.8333, 0.1667, 0.1155], ["N", 0.1667, 0.6667, 0.1297], ["N", 0.3333, 1.0, 0.1297], ["N", 0.1667, 0.1667, 0.1297], ["N", 0.3333, 0.5, 0.1297], ["N", 0.5, 0.8333, 0.1297], ["N", 0.5, 0.3333, 0.1297], ["N", 0.6667, 0.6667, 0.1297], ["N", 0.8333, 1.0, 0.1297], ["N", 0.6667, 0.1667, 0.1297], ["N", 0.8333, 0.5, 0.1297], ["N", 0.0, 0.8333, 0.1297], ["N", 1.0, 0.3333, 0.1297], ["Ga", 0.1667, 0.6667, 0.1732], ["Ga", 0.3333, 1.0, 0.1732], ["Ga", 0.1667, 0.1667, 0.1732], ["Ga", 0.3333, 0.5, 0.1732], ["Ga", 0.5, 0.8333, 0.1732], ["Ga", 0.5, 0.3333, 0.1732], ["Ga", 0.6667, 0.6667, 0.1732], ["Ga", 0.8333, 1.0, 0.1732], ["Ga", 0.6667, 0.1667, 0.1732], ["Ga", 0.8333, 0.5, 0.1732], ["Ga", 0.0, 0.8333, 0.1732], ["Ga", 1.0, 0.3333, 0.1732], ["N", 0.0, 0.5, 0.1874], ["N", 0.1667, 0.8333, 0.1874], ["N", 0.0, 0.0, 0.1874], ["N", 0.1667, 0.3333, 0.1874], ["N", 0.3333, 0.6667, 0.1874], ["N", 0.3333, 0.1667, 0.1874], ["N", 0.5, 0.5, 0.1874], ["N", 0.6667, 0.8333, 0.1874], ["N", 0.5, 0.0, 0.1874], ["N", 0.6667, 0.3333, 0.1874], ["N", 0.8333, 0.6667, 0.1874], ["N", 0.8333, 0.1667, 0.1874], ["Ga", 0.0, 0.5, 0.2309], ["Ga", 0.1667, 0.8333, 0.2309], ["Ga", 0.0, 0.0, 0.2309], ["Ga", 0.1667, 0.3333, 0.2309], ["Ga", 0.3333, 0.6667, 0.2309], ["Ga", 0.3333, 0.1667, 0.2309], ["Ga", 0.5, 0.5, 0.2309], ["Ga", 0.6667, 0.8333, 0.2309], ["Ga", 0.5, 0.0, 0.2309], ["Ga", 0.6667, 0.3333, 0.2309], ["Ga", 0.8333, 0.6667, 0.2309], ["Ga", 0.8333, 0.1667, 0.2309], ["N", 0.1667, 0.6667, 0.2452], ["N", 0.3333, 1.0, 0.2452], ["N", 0.1667, 0.1667, 0.2452], ["N", 0.3333, 0.5, 0.2452], ["N", 0.5, 0.8333, 0.2452], ["N", 0.5, 0.3333, 0.2452], ["N", 0.6667, 0.6667, 0.2452], ["N", 0.8333, 1.0, 0.2452], ["N", 0.6667, 0.1667, 0.2452], ["N", 0.8333, 0.5, 0.2452], ["N", 0.0, 0.8333, 0.2452], ["N", 1.0, 0.3333, 0.2452], ["H", 0.3333, 1.0, 0.2678], ["H", 0.1667, 0.1667, 0.2678], ["H", 0.3333, 0.5, 0.2678], ["H", 0.5, 0.8333, 0.2678], ["H", 0.6667, 0.6667, 0.2678], ["H", 0.6667, 0.1667, 0.2678], ["H", 0.8333, 0.5, 0.2678], ["H", 0.0, 0.8333, 0.2678], ["H", 1.0, 0.3333, 0.2678], ["Al", 0.8657, 0.2975, 0.7952], ["O", 0.9232, 0.6889, 0.765], ["O", 0.3386, 0.6435, 0.9597], ["O", 0.31, 0.6463, 0.7583], ["Be", 0.9555, 0.2782, 0.7509], ["Al", 0.5207, 0.0336, 0.8332], ["O", 0.5658, 0.2233, 0.9139], ["O", 0.0957, 0.143, 0.811], ["Al", 0.1206, 0.3071, 0.8313], ["O", 0.0213, 0.0076, 0.9589], ["Al", 0.0849, 0.8724, 0.7657], ["O", 0.8171, 0.8512, 0.9154], ["Al", 0.2464, 0.3818, 0.8868], ["O", 0.5303, 0.7248, 0.9147], ["O", 0.4692, 0.5102, 0.7618], ["O", 0.1725, 0.7613, 0.854], ["O", 0.3875, 0.0126, 0.8087], ["O", 0.298, 0.7912, 0.7108], ["O", 0.684, 0.2091, 0.7117], ["O", 0.889, 0.4492, 0.8643], ["Al", 0.808, 0.0355, 0.836], ["Al", 0.0005, 0.6379, 0.8713], ["Al", 0.1164, 0.2839, 0.7195], ["Al", 0.3239, 0.917, 0.9372], ["Be", 0.5017, 0.6539, 0.8827], ["O", 0.0802, 0.6317, 0.8037], ["O", 0.7182, 0.4827, 0.715], ["O", 0.2396, 0.4799, 0.9186], ["O", 0.3353, 0.2047, 0.9584], ["O", 0.1067, 0.8922, 0.7237], ["O", 0.4915, 0.4837, 0.9564], ["O", 0.0911, 0.8806, 0.8069], ["O", 0.2657, 0.4441, 0.7131], ["O", 0.9175, 0.2807, 0.9084], ["O", 0.5184, 0.5406, 0.6619], ["Al", 0.8391, 0.2799, 0.6874], ["O", 0.3635, 0.1597, 0.8635], ["O", 0.0742, 0.5708, 0.8991], ["Al", 0.2206, 0.816, 0.8126], ["O", 0.5952, 0.4389, 0.8508], ["Al", 0.3902, 0.1151, 0.7761], ["O", 0.2167, 0.4792, 0.8131], ["O", 0.1321, 0.1435, 0.7069], ["O", 0.5583, 0.6817, 0.8182], ["O", 0.2184, 0.0802, 0.7629], ["O", 0.5038, 0.6522, 0.7068], ["Al", 0.3159, 0.7764, 0.8758], ["O", 0.4478, 0.954, 0.8679], ["O", 0.9723, 0.6395, 0.7036], ["Be", 0.3245, 0.6137, 0.8315], ["O", 0.9722, 0.9741, 0.755], ["Al", 0.979, 0.3199, 0.9452], ["O", 0.0959, 0.3654, 0.867], ["O", 0.815, 0.2074, 0.9627], ["O", 0.0422, 0.4942, 0.9578], ["O", 0.667, 0.5035, 0.9138], ["O", 0.9418, 0.4449, 0.666], ["Al", 0.5446, 0.3572, 0.9385], ["O", 0.6318, 0.9655, 0.8235], ["O", 0.6673, 0.8175, 0.766], ["Be", 0.3455, 0.7991, 0.6765], ["O", 0.7266, 0.8766, 0.9623], ["Al", 0.663, 0.0872, 0.7401], ["O", 0.3648, 0.7583, 0.8147], ["O", 0.3785, 0.6596, 0.8643], ["O", 0.8549, 0.635, 0.8343], ["Be", 0.5924, 0.516, 0.8848], ["O", 0.2075, 0.8143, 0.6638], ["Al", 0.1879, 0.6079, 0.9314], ["Al", 0.4131, 0.5667, 0.9345], ["Al", 0.364, 0.5248, 0.6791], ["O", 0.9228, 0.7263, 0.8899], ["Al", 0.1674, 0.1711, 0.9459], ["O", 0.4893, 0.0145, 0.958], ["O", 0.7914, 0.3991, 0.8062], ["O", 0.5203, 0.266, 0.7508], ["Al", 0.8672, 0.8701, 0.876], ["Be", 0.095, 0.1302, 0.7748], ["O", 0.1866, 0.0641, 0.6525], ["Al", 0.3482, 0.8245, 0.7481], ["Al", 0.8541, 0.6492, 0.7289], ["O", 0.6158, 0.2007, 0.8506], ["O", 0.646, 0.3149, 0.9622], ["O", 0.8002, 0.1334, 0.6643], ["O", 0.8511, 0.7187, 0.9577], ["Be", 0.1167, 0.0347, 0.731], ["O", 0.3274, 0.6512, 0.6629], ["O", 0.7982, 0.1764, 0.7656], ["Be", 0.8711, 0.8768, 0.9506], ["Al", 0.4714, 0.1129, 0.8844], ["Al", 0.6601, 0.6792, 0.6845], ["O", 0.2457, 0.3434, 0.6615], ["O", 0.107, 0.2811, 0.9611], ["Al", 0.2143, 0.0806, 0.887], ["Al", 0.5974, 0.6594, 0.7817], ["Al", 0.1614, 0.5512, 0.7846], ["O", 0.7183, 0.9821, 0.7184], ["O", 0.2246, 0.8338, 0.7698], ["Al", 0.7964, 0.8937, 0.7396], ["O", 0.0019, 0.4144, 0.771], ["O", 0.423, 0.2455, 0.6917], ["Al", 0.3899, 0.5705, 0.7367], ["Al", 0.7334, 0.3839, 0.8447], ["O", 0.8305, 0.0294, 0.8748], ["O", 0.1937, 0.2075, 0.9071], ["Al", 0.1397, 0.7876, 0.7001], ["O", 0.6925, 0.836, 0.664], ["Be", 0.8192, 0.1276, 0.8983], ["O", 0.6716, 0.5549, 0.7928], ["O", 0.6869, 0.345, 0.6673], ["Al", 0.688, 0.628, 0.834], ["O", 0.794, 0.6431, 0.6631], ["O", 0.2839, 0.3345, 0.8491], ["O", 0.6668, 0.684, 0.8706], ["O", 0.911, 0.2138, 0.823], ["O", 0.7838, 0.7551, 0.7165], ["Al", 0.6698, 0.8815, 0.9262], ["Al", 0.0378, 0.9772, 0.8274], ["O", 0.6836, 0.0443, 0.9176], ["Al", 0.9033, 0.5943, 0.7996], ["O", 0.4409, 0.4859, 0.8938], ["Al", 0.5341, 0.3991, 0.7747], ["Al", 0.4159, 0.3009, 0.8395], ["O", 0.0843, 0.2469, 0.7572], ["Al", 0.5807, 0.2979, 0.7097], ["Be", 0.5252, 0.8065, 0.8177], ["O", 0.1859, 0.818, 0.9603], ["O", 0.0604, 0.9823, 0.8667], ["Be", 0.9945, 0.4103, 0.8841], ["Al", 0.2602, 0.1999, 0.6793], ["Al", 0.6685, 0.969, 0.6802], ["Al", 0.6485, 0.1632, 0.9421], ["O", 0.4345, 0.2737, 0.8017], ["O", 0.4905, 0.9964, 0.7529], ["O", 0.3097, 0.7789, 0.9147], ["O", 0.503, 0.9389, 0.6664], ["O", 0.8517, 0.896, 0.8326], ["O", 0.9615, 0.2896, 0.7144], ["Al", 0.8286, 0.5165, 0.6798], ["O", 0.3029, 0.0165, 0.9088], ["Al", 0.8092, 0.6717, 0.9203]]}, "structure_after_r2scan": {"lattice_angstrom": [[9.567, 5.524, 0.0], [-9.567, 5.524, 0.0], [0.0, 0.0, 44.988]], "sites_fractional": [["Ga", 0.9956, 0.4916, 0.6259], ["Ga", 0.1694, 0.8282, 0.6248], ["Ga", 0.0238, 0.0077, 0.6229], ["Ga", 0.177, 0.3344, 0.6225], ["Ga", 0.333, 0.663, 0.6221], ["Ga", 0.3215, 0.1531, 0.6213], ["Ga", 0.5024, 0.499, 0.6226], ["Ga", 0.6708, 0.8287, 0.6224], ["Ga", 0.5006, 0.9911, 0.6257], ["Ga", 0.6655, 0.3284, 0.6265], ["Ga", 0.8292, 0.6639, 0.6228], ["Ga", 0.8331, 0.1604, 0.6234], ["N", 0.1616, 0.658, 0.6097], ["N", 0.337, 0.9935, 0.6097], ["N", 0.1699, 0.1728, 0.605], ["N", 0.3374, 0.5008, 0.6078], ["N", 0.5037, 0.8302, 0.6089], ["N", 0.4967, 0.3255, 0.6116], ["N", 0.6675, 0.6644, 0.6075], ["N", 0.844, 0.9982, 0.6107], ["N", 0.6649, 0.1619, 0.6106], ["N", 0.8315, 0.496, 0.61], ["N", 0.0029, 0.8307, 0.6108], ["N", 0.0026, 0.329, 0.6113], ["Ga", 0.1652, 0.6649, 0.5664], ["Ga", 0.3344, 0.9986, 0.5662], ["Ga", 0.1667, 0.1678, 0.5636], ["Ga", 0.3339, 0.5003, 0.5653], ["Ga", 0.5003, 0.8333, 0.5659], ["Ga", 0.5001, 0.3324, 0.5668], ["Ga", 0.6667, 0.6666, 0.5651], ["Ga", 0.8354, 0.0001, 0.5665], ["Ga", 0.6654, 0.166, 0.5668], ["Ga", 0.8332, 0.4992, 0.5666], ["Ga", 0.0005, 0.8328, 0.5664], ["Ga", 0.0008, 0.3334, 0.5668], ["N", 0.0, 0.5, 0.5517], ["N", 0.1667, 0.8333, 0.5517], ["N", 0.0, 0.0, 0.5517], ["N", 0.1667, 0.3333, 0.5517], ["N", 0.3333, 0.6667, 0.5517], ["N", 0.3333, 0.1667, 0.5517], ["N", 0.5, 0.5, 0.5517], ["N", 0.6667, 0.8333, 0.5517], ["N", 0.5, 0.0, 0.5517], ["N", 0.6667, 0.3333, 0.5517], ["N", 0.8333, 0.6667, 0.5517], ["N", 0.8333, 0.1667, 0.5517], ["Ga", 0.0, 0.5, 0.5082], ["Ga", 0.1667, 0.8333, 0.5082], ["Ga", 0.0, 0.0, 0.5082], ["Ga", 0.1667, 0.3333, 0.5082], ["Ga", 0.3333, 0.6667, 0.5082], ["Ga", 0.3333, 0.1667, 0.5082], ["Ga", 0.5, 0.5, 0.5082], ["Ga", 0.6667, 0.8333, 0.5082], ["Ga", 0.5, 0.0, 0.5082], ["Ga", 0.6667, 0.3333, 0.5082], ["Ga", 0.8333, 0.6667, 0.5082], ["Ga", 0.8333, 0.1667, 0.5082], ["N", 0.1667, 0.6667, 0.494], ["N", 0.3333, 1.0, 0.494], ["N", 0.1667, 0.1667, 0.494], ["N", 0.3333, 0.5, 0.494], ["N", 0.5, 0.8333, 0.494], ["N", 0.5, 0.3333, 0.494], ["N", 0.6667, 0.6667, 0.494], ["N", 0.8333, 1.0, 0.494], ["N", 0.6667, 0.1667, 0.494], ["N", 0.8333, 0.5, 0.494], ["N", 0.0, 0.8333, 0.494], ["N", 1.0, 0.3333, 0.494], ["Ga", 0.1667, 0.6667, 0.4505], ["Ga", 0.3333, 1.0, 0.4505], ["Ga", 0.1667, 0.1667, 0.4505], ["Ga", 0.3333, 0.5, 0.4505], ["Ga", 0.5, 0.8333, 0.4505], ["Ga", 0.5, 0.3333, 0.4505], ["Ga", 0.6667, 0.6667, 0.4505], ["Ga", 0.8333, 1.0, 0.4505], ["Ga", 0.6667, 0.1667, 0.4505], ["Ga", 0.8333, 0.5, 0.4505], ["Ga", 0.0, 0.8333, 0.4505], ["Ga", 1.0, 0.3333, 0.4505], ["N", 0.0, 0.5, 0.4363], ["N", 0.1667, 0.8333, 0.4363], ["N", 0.0, 0.0, 0.4363], ["N", 0.1667, 0.3333, 0.4363], ["N", 0.3333, 0.6667, 0.4363], ["N", 0.3333, 0.1667, 0.4363], ["N", 0.5, 0.5, 0.4363], ["N", 0.6667, 0.8333, 0.4363], ["N", 0.5, 0.0, 0.4363], ["N", 0.6667, 0.3333, 0.4363], ["N", 0.8333, 0.6667, 0.4363], ["N", 0.8333, 0.1667, 0.4363], ["Ga", 0.0, 0.5, 0.3928], ["Ga", 0.1667, 0.8333, 0.3928], ["Ga", 0.0, 0.0, 0.3928], ["Ga", 0.1667, 0.3333, 0.3928], ["Ga", 0.3333, 0.6667, 0.3928], ["Ga", 0.3333, 0.1667, 0.3928], ["Ga", 0.5, 0.5, 0.3928], ["Ga", 0.6667, 0.8333, 0.3928], ["Ga", 0.5, 0.0, 0.3928], ["Ga", 0.6667, 0.3333, 0.3928], ["Ga", 0.8333, 0.6667, 0.3928], ["Ga", 0.8333, 0.1667, 0.3928], ["N", 0.1667, 0.6667, 0.3785], ["N", 0.3333, 1.0, 0.3785], ["N", 0.1667, 0.1667, 0.3785], ["N", 0.3333, 0.5, 0.3785], ["N", 0.5, 0.8333, 0.3785], ["N", 0.5, 0.3333, 0.3785], ["N", 0.6667, 0.6667, 0.3785], ["N", 0.8333, 1.0, 0.3785], ["N", 0.6667, 0.1667, 0.3785], ["N", 0.8333, 0.5, 0.3785], ["N", 0.0, 0.8333, 0.3785], ["N", 1.0, 0.3333, 0.3785], ["H", 0.3333, 1.0, 0.3558], ["H", 0.1667, 0.1667, 0.3558], ["H", 0.3333, 0.5, 0.3558], ["H", 0.5, 0.8333, 0.3558], ["H", 0.6667, 0.6667, 0.3558], ["H", 0.6667, 0.1667, 0.3558], ["H", 0.8333, 0.5, 0.3558], ["H", 0.0, 0.8333, 0.3558], ["H", 1.0, 0.3333, 0.3558], ["Ga", 0.0053, 0.5064, 0.999], ["Ga", 0.1656, 0.8347, 0.9998], ["Ga", 0.0027, 0.005, 0.0012], ["Ga", 0.1585, 0.3326, 0.0015], ["Ga", 0.3315, 0.6666, 0.9996], ["Ga", 0.3343, 0.1734, 0.9996], ["Ga", 0.4956, 0.499, 0.9985], ["Ga", 0.6686, 0.8404, 0.0012], ["Ga", 0.493, 0.0021, 1.0], ["Ga", 0.6665, 0.3362, 0.0022], ["Ga", 0.8337, 0.674, 0.9979], ["Ga", 0.8277, 0.1701, 0.0021], ["N", 0.168, 0.6692, 0.0148], ["N", 0.3301, 0.0049, 0.0143], ["N", 0.167, 0.1703, 0.015], ["N", 0.3302, 0.4979, 0.0138], ["N", 0.4987, 0.8367, 0.0134], ["N", 0.4999, 0.3382, 0.0147], ["N", 0.6636, 0.6678, 0.013], ["N", 0.8365, 0.0071, 0.0152], ["N", 0.6594, 0.1657, 0.0156], ["N", 0.8369, 0.5076, 0.0123], ["N", 0.9988, 0.8356, 0.0141], ["N", 0.9959, 0.3374, 0.0153], ["Ga", 0.1668, 0.6668, 0.0576], ["Ga", 0.3328, 0.0008, 0.0574], ["Ga", 0.1669, 0.167, 0.058], ["Ga", 0.3334, 0.4996, 0.0573], ["Ga", 0.4995, 0.8339, 0.0573], ["Ga", 0.4993, 0.334, 0.0577], ["Ga", 0.6662, 0.666, 0.0569], ["Ga", 0.8343, 0.0012, 0.0582], ["Ga", 0.6652, 0.1659, 0.0583], ["Ga", 0.8349, 0.502, 0.0569], ["Ga", 0.9999, 0.8332, 0.0574], ["Ga", 0.9997, 0.3343, 0.0581], ["N", 0.0, 0.5, 0.072], ["N", 0.1667, 0.8333, 0.072], ["N", 0.0, 0.0, 0.072], ["N", 0.1667, 0.3333, 0.072], ["N", 0.3333, 0.6667, 0.072], ["N", 0.3333, 0.1667, 0.072], ["N", 0.5, 0.5, 0.072], ["N", 0.6667, 0.8333, 0.072], ["N", 0.5, 0.0, 0.072], ["N", 0.6667, 0.3333, 0.072], ["N", 0.8333, 0.6667, 0.072], ["N", 0.8333, 0.1667, 0.072], ["Ga", 0.0, 0.5, 0.1155], ["Ga", 0.1667, 0.8333, 0.1155], ["Ga", 0.0, 0.0, 0.1155], ["Ga", 0.1667, 0.3333, 0.1155], ["Ga", 0.3333, 0.6667, 0.1155], ["Ga", 0.3333, 0.1667, 0.1155], ["Ga", 0.5, 0.5, 0.1155], ["Ga", 0.6667, 0.8333, 0.1155], ["Ga", 0.5, 0.0, 0.1155], ["Ga", 0.6667, 0.3333, 0.1155], ["Ga", 0.8333, 0.6667, 0.1155], ["Ga", 0.8333, 0.1667, 0.1155], ["N", 0.1667, 0.6667, 0.1297], ["N", 0.3333, 1.0, 0.1297], ["N", 0.1667, 0.1667, 0.1297], ["N", 0.3333, 0.5, 0.1297], ["N", 0.5, 0.8333, 0.1297], ["N", 0.5, 0.3333, 0.1297], ["N", 0.6667, 0.6667, 0.1297], ["N", 0.8333, 1.0, 0.1297], ["N", 0.6667, 0.1667, 0.1297], ["N", 0.8333, 0.5, 0.1297], ["N", 0.0, 0.8333, 0.1297], ["N", 1.0, 0.3333, 0.1297], ["Ga", 0.1667, 0.6667, 0.1732], ["Ga", 0.3333, 1.0, 0.1732], ["Ga", 0.1667, 0.1667, 0.1732], ["Ga", 0.3333, 0.5, 0.1732], ["Ga", 0.5, 0.8333, 0.1732], ["Ga", 0.5, 0.3333, 0.1732], ["Ga", 0.6667, 0.6667, 0.1732], ["Ga", 0.8333, 1.0, 0.1732], ["Ga", 0.6667, 0.1667, 0.1732], ["Ga", 0.8333, 0.5, 0.1732], ["Ga", 0.0, 0.8333, 0.1732], ["Ga", 1.0, 0.3333, 0.1732], ["N", 0.0, 0.5, 0.1874], ["N", 0.1667, 0.8333, 0.1874], ["N", 0.0, 0.0, 0.1874], ["N", 0.1667, 0.3333, 0.1874], ["N", 0.3333, 0.6667, 0.1874], ["N", 0.3333, 0.1667, 0.1874], ["N", 0.5, 0.5, 0.1874], ["N", 0.6667, 0.8333, 0.1874], ["N", 0.5, 0.0, 0.1874], ["N", 0.6667, 0.3333, 0.1874], ["N", 0.8333, 0.6667, 0.1874], ["N", 0.8333, 0.1667, 0.1874], ["Ga", 0.0, 0.5, 0.2309], ["Ga", 0.1667, 0.8333, 0.2309], ["Ga", 0.0, 0.0, 0.2309], ["Ga", 0.1667, 0.3333, 0.2309], ["Ga", 0.3333, 0.6667, 0.2309], ["Ga", 0.3333, 0.1667, 0.2309], ["Ga", 0.5, 0.5, 0.2309], ["Ga", 0.6667, 0.8333, 0.2309], ["Ga", 0.5, 0.0, 0.2309], ["Ga", 0.6667, 0.3333, 0.2309], ["Ga", 0.8333, 0.6667, 0.2309], ["Ga", 0.8333, 0.1667, 0.2309], ["N", 0.1667, 0.6667, 0.2452], ["N", 0.3333, 1.0, 0.2452], ["N", 0.1667, 0.1667, 0.2452], ["N", 0.3333, 0.5, 0.2452], ["N", 0.5, 0.8333, 0.2452], ["N", 0.5, 0.3333, 0.2452], ["N", 0.6667, 0.6667, 0.2452], ["N", 0.8333, 1.0, 0.2452], ["N", 0.6667, 0.1667, 0.2452], ["N", 0.8333, 0.5, 0.2452], ["N", 0.0, 0.8333, 0.2452], ["N", 1.0, 0.3333, 0.2452], ["H", 0.3333, 1.0, 0.2678], ["H", 0.1667, 0.1667, 0.2678], ["H", 0.3333, 0.5, 0.2678], ["H", 0.5, 0.8333, 0.2678], ["H", 0.6667, 0.6667, 0.2678], ["H", 0.6667, 0.1667, 0.2678], ["H", 0.8333, 0.5, 0.2678], ["H", 0.0, 0.8333, 0.2678], ["H", 1.0, 0.3333, 0.2678], ["Al", 0.8544, 0.2995, 0.7952], ["O", 0.9147, 0.6909, 0.7652], ["O", 0.3333, 0.6442, 0.9597], ["O", 0.2974, 0.6443, 0.7586], ["Be", 0.9445, 0.2805, 0.7507], ["Al", 0.5135, 0.0399, 0.8328], ["O", 0.5613, 0.2293, 0.9138], ["O", 0.0863, 0.1488, 0.8111], ["Al", 0.1099, 0.3127, 0.8317], ["O", 0.0124, 0.0089, 0.959], ["Al", 0.0763, 0.8753, 0.7656], ["O", 0.8103, 0.8567, 0.9153], ["Al", 0.2347, 0.3843, 0.8871], ["O", 0.5224, 0.7273, 0.915], ["O", 0.4592, 0.5129, 0.7619], ["O", 0.1651, 0.7666, 0.8541], ["O", 0.3806, 0.0217, 0.8086], ["O", 0.2883, 0.789, 0.7109], ["O", 0.6716, 0.2032, 0.7126], ["O", 0.8799, 0.4556, 0.8649], ["Al", 0.8002, 0.0404, 0.836], ["Al", 0.9938, 0.6439, 0.8714], ["Al", 0.1046, 0.2855, 0.7189], ["Al", 0.3184, 0.923, 0.9371], ["Be", 0.4925, 0.6584, 0.8827], ["O", 0.0713, 0.6352, 0.8039], ["O", 0.7124, 0.4781, 0.7156], ["O", 0.2297, 0.4819, 0.9189], ["O", 0.3218, 0.1998, 0.9592], ["O", 0.1031, 0.8978, 0.7237], ["O", 0.4855, 0.4826, 0.956], ["O", 0.0833, 0.8858, 0.8068], ["O", 0.2561, 0.445, 0.7129], ["O", 0.9078, 0.2857, 0.9088], ["O", 0.5127, 0.5404, 0.6622], ["Al", 0.8247, 0.2793, 0.6869], ["O", 0.3578, 0.1689, 0.8641], ["O", 0.0656, 0.577, 0.8997], ["Al", 0.2119, 0.8193, 0.8122], ["O", 0.5866, 0.4448, 0.8511], ["Al", 0.3732, 0.1273, 0.7788], ["O", 0.2061, 0.4842, 0.8134], ["O", 0.1243, 0.1465, 0.7069], ["O", 0.552, 0.6888, 0.8182], ["O", 0.207, 0.087, 0.7635], ["O", 0.4959, 0.6506, 0.707], ["Al", 0.3095, 0.7838, 0.8758], ["O", 0.4407, 0.9609, 0.8677], ["O", 0.9654, 0.6419, 0.7042], ["Be", 0.3122, 0.6192, 0.8318], ["O", 0.9635, 0.9738, 0.7546], ["Al", 0.9746, 0.3243, 0.9451], ["O", 0.0853, 0.3709, 0.8674], ["O", 0.8105, 0.2108, 0.9627], ["O", 0.0372, 0.498, 0.9581], ["O", 0.6644, 0.5114, 0.913], ["O", 0.9408, 0.4489, 0.6662], ["Al", 0.5487, 0.3669, 0.9373], ["O", 0.6241, 0.9709, 0.8237], ["O", 0.6622, 0.8199, 0.7657], ["Be", 0.3375, 0.7978, 0.6769], ["O", 0.7191, 0.8803, 0.9622], ["Al", 0.6579, 0.0806, 0.7402], ["O", 0.3569, 0.765, 0.8151], ["O", 0.3695, 0.6645, 0.8645], ["O", 0.8455, 0.6392, 0.8343], ["Be", 0.585, 0.5231, 0.8846], ["O", 0.2006, 0.8141, 0.664], ["Al", 0.1824, 0.6134, 0.9314], ["Al", 0.4052, 0.5661, 0.9341], ["Al", 0.358, 0.5245, 0.6794], ["O", 0.9183, 0.7355, 0.8894], ["Al", 0.159, 0.1718, 0.9461], ["O", 0.4846, 0.0203, 0.9581], ["O", 0.7818, 0.4029, 0.8063], ["O", 0.5096, 0.2659, 0.7527], ["Al", 0.8635, 0.8792, 0.8759], ["Be", 0.0869, 0.1362, 0.7749], ["O", 0.1849, 0.0665, 0.6532], ["Al", 0.3389, 0.8231, 0.7483], ["Al", 0.8448, 0.6463, 0.7294], ["O", 0.608, 0.2067, 0.8507], ["O", 0.6444, 0.3215, 0.9619], ["O", 0.7924, 0.1328, 0.6642], ["O", 0.8439, 0.7224, 0.9574], ["Be", 0.106, 0.0369, 0.731], ["O", 0.3225, 0.6511, 0.663], ["O", 0.7898, 0.1775, 0.7659], ["Be", 0.8625, 0.8804, 0.9506], ["Al", 0.4661, 0.1203, 0.8841], ["Al", 0.6531, 0.6787, 0.6845], ["O", 0.2418, 0.3435, 0.6617], ["O", 0.0999, 0.2823, 0.9614], ["Al", 0.208, 0.0861, 0.8871], ["Al", 0.5879, 0.6629, 0.7817], ["Al", 0.1488, 0.5516, 0.7845], ["O", 0.7181, 0.9826, 0.7177], ["O", 0.2178, 0.839, 0.7699], ["Al", 0.7897, 0.892, 0.7392], ["O", 0.9896, 0.4163, 0.7709], ["O", 0.4183, 0.2465, 0.6929], ["Al", 0.379, 0.5716, 0.7367], ["Al", 0.7254, 0.3904, 0.8449], ["O", 0.8241, 0.0358, 0.8748], ["O", 0.184, 0.2103, 0.9074], ["Al", 0.133, 0.7898, 0.7003], ["O", 0.6871, 0.8354, 0.664], ["Be", 0.8114, 0.1329, 0.8981], ["O", 0.6613, 0.5583, 0.7932], ["O", 0.6893, 0.3413, 0.6677], ["Al", 0.6803, 0.6349, 0.834], ["O", 0.787, 0.6404, 0.6631], ["O", 0.2728, 0.34, 0.8497], ["O", 0.6556, 0.6873, 0.8707], ["O", 0.9016, 0.2191, 0.8233], ["O", 0.7746, 0.7511, 0.7165], ["Al", 0.6614, 0.8844, 0.9262], ["Al", 0.0306, 0.9831, 0.8272], ["O", 0.6767, 0.0481, 0.9176], ["Al", 0.8949, 0.5981, 0.8], ["O", 0.432, 0.4889, 0.8946], ["Al", 0.5249, 0.4041, 0.7753], ["Al", 0.4071, 0.3104, 0.8405], ["O", 0.0733, 0.2495, 0.7568], ["Al", 0.5721, 0.294, 0.7121], ["Be", 0.5174, 0.8124, 0.8174], ["O", 0.1823, 0.8213, 0.9605], ["O", 0.0551, 0.99, 0.8666], ["Be", 0.9851, 0.4166, 0.8843], ["Al", 0.2558, 0.2011, 0.6801], ["Al", 0.6628, 0.9684, 0.6801], ["Al", 0.6445, 0.1681, 0.9419], ["O", 0.4209, 0.2833, 0.8026], ["O", 0.4913, 0.9792, 0.7526], ["O", 0.3045, 0.7846, 0.9148], ["O", 0.4967, 0.9379, 0.6665], ["O", 0.8448, 0.9013, 0.8331], ["O", 0.9493, 0.291, 0.7142], ["Al", 0.8254, 0.5174, 0.6801], ["O", 0.2971, 0.0219, 0.9087], ["Al", 0.8058, 0.6796, 0.9197]]}, "definitions": "The barrier for holes is the channel's valence edge less the insulator's, and that for electrons is the insulator's conduction edge less the channel's. By our own rule, the glass's valence edge passes over one filled level for every 20 anions, which in oxides usually puts it 0.2 to 0.7 eV under the highest, and with nitrogen can put it further. Its conduction edge passes over up to as many empty levels that are spread over fewer than ten atoms.", "run_times": ["r²SCAN and HSE06 on the channel's crystal (4 atoms): 11 s on 16 vCPUs (Intel Xeon).", "melt, quench and vibrations of the glass with PET-MAD, 6 runs (132 atoms): 2,837 to 5,105 s each on 4 vCPUs (AMD EPYC).", "r²SCAN relaxation of the glass in the DFT code, 6 runs (132 atoms): 118 to 275 s each on 16 vCPUs (AMD EPYC).", "levels of the glass in the DFT code, once with HSE06 and twice with dielectric-dependent PBE0, 6 runs (132 atoms): 145 to 341 s each on 16 vCPUs (AMD EPYC, Intel Xeon).", "melt and quench of the insulator on the channel with PET-MAD, 10 runs (309 atoms): 724 to 2,104 s each on 16 vCPUs (AMD EPYC, Intel Xeon).", "r²SCAN relaxation of the stack in the DFT code, 10 runs (399 atoms): 314 to 657 s each on 16 vCPUs (AMD EPYC, Intel Xeon)."]}